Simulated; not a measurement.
{"step": "RuO(chd)* → Ru(chd)* + O*", "abbreviations": {"chd": "1,3-cyclohexadiene, C6H8"}, "face": "Ru(10-15)", "about": "Part of a network of reactions for the thermal atomic layer deposition of Ru on itself. The slab was cut from the crystal at rev-vdW-DF2's lattice (a = 2.711, c = 4.276 Å), and is 7.2 Å thick, with its lowest 50% of atoms held. It has narrow (0001) terraces, between steps of both close-packed sorts. In rev-vdW-DF2's tests of this slab with Cl, CO and an adatom, a finer k-mesh than the energies' moved an energy of adsorption by up to 0.01 eV (0.6%), a wider cell (where the site was the same) by 0.01 eV (0.6%), and more held layers by 0.13 eV (7.0%), where the percentages are of those energies' mean size.", "method": "Plane-wave PAW DFT in our DFT code. rev-vdW-DF2 made the structures and vibrations, from starts that learned potentials proposed, and r²SCAN+rVV10, optB88-vdW and RPBE are single points on those structures. optB88-vdW is close kin to rev-vdW-DF2, so their agreement shows little, and RPBE has no dispersion, so it binds large fragments too weakly. A star marks what is adsorbed. Each fragment is alone in its cell on a clean face, where a film that grows is crowded and rough. Energies are electronic, with no zero-point energy unless they say so. The slab is Ru80, with its lowest 40 atoms held, in a cell of 1.35 nm² by 25 Å, with a dipole correction. Its k-mesh is 2×2 shifted for structures and 3×3 for energies, which are extrapolated from a Gaussian smearing of 0.2 eV. Each energy had a search for lower electronic states. rev-vdW-DF2's also tested for a magnet, and the other methods have spin only where it found one. Wavenumbers are with the slab held still, so by the reduced mass the stretch of a bond to one of its atoms is too low, by up to about half where that atom is much the lighter. Reactants and products are each at their lowest found, and apart, from runs that aren't among those timed here. Atoms count as bonded within 1.22 times the sum of their covalent radii plus 0.1 Å, and hollows of different stacking aren't told apart.", "search": "The learned potential PET-MAD began 18 scans and 40 guesses with the bonds half made, and refined the lowest, which it also tried at 24 other places. Another learned potential climbed from 32 copies of the lowest tops. DFT tried 2 of the lowest paths, and a lower one may exist. Moves between sites and conformers are taken to be faster than the step. One calculator jumped between all these structures, which is the likely cause of any warning on its trajectory's energy.", "known_errors": ["Against 15 barriers of small molecules on Ru, Rh, Ir and NiAl, derived from measurements (three are those of functionals that match molecular beams, one of them RPBE), the mean absolute error was 0.41 eV (46% of the mean size) in rev-vdW-DF2, 0.50 (55%) in r²SCAN+rVV10, 0.35 (39%) in optB88-vdW and 0.16 (18%) in RPBE. On average rev-vdW-DF2 put the 7 from the gas 0.56 eV (77%) too low, the 5 splittings on the surface 0.29 eV (31%) too low and the 3 recombinations 0.28 eV (22%) too high. In rev-vdW-DF2, 29 differences between them of over 0.2 eV (0.87 on average) were 58% off, and 86% had the right sign. So rev-vdW-DF2 missed our pass mark (0.2 eV and 25%, with differences under 50% off and 85% right in sign). RPBE met it. Trends between faces are barely tested. No measured case had a halogen, a precursor or a large ligand, or was on Mo or a silicide.", "In all 26 whole reactions that were checked against tabulated enthalpies (of metal halides, carbonyls and RuO₄), all four methods put the way from the gaseous precursor to the film too far uphill, by a mean 1.6 to 1.9 eV a molecule (47% to 57% of the mean size). Their spread doesn't show this error, and how it's shared among the steps is unknown.", "A random 162 steps were searched again on PET-MAD alone, about three times as hard and from another seed. In rev-vdW-DF2 its top was over 0.1 eV lower (about 14% of a typical barrier) in 24, and that much higher in 11. Only 10 of the lower ones were converged saddles that lead to the products, and those were at most 0.5 eV lower.", "As a test of the program alone, VASP made r²SCAN+rVV10 single points on the same structures for 1099 steps of smaller fragments without spin. Its barriers differed from our DFT code's by a mean 0.004 eV (0.6% of their mean size), and by at most 0.03."], "outcome": "The top is a saddle that was converged on DFT's forces, with a negative curvature along its mode. DFT relaxations from its two sides gave the structures before and after it. Those could stop at 0.05 eV/Å, so either may be a shelf and no true minimum.", "top_above_the_reactants_eV": {"rev-vdW-DF2": 0.66, "r²SCAN+rVV10": 0.77, "optB88-vdW": 0.56, "RPBE": 0.57, "range": "0.21 eV, 33% of their mean size (0.21 eV without RPBE)"}, "reaction_energy_eV": {"rev-vdW-DF2": -0.49, "r²SCAN+rVV10": -0.52, "optB88-vdW": -0.52, "RPBE": -0.65, "range": "0.16 eV, 29% of their mean size (0.03 eV without RPBE)", "signs": "agree"}, "rates": {"about": "By transition-state theory, at kT/h over the highest in free energy of the top and the two sides, with no tunnelling, diffusion or count of equivalent paths. Where two fragments meet, a constant is per site, and is to be multiplied by both coverages. The adsorbate's atoms vibrate harmonically on a rigid slab, with imaginary modes and those under 50 cm⁻¹ raised to that, which understates the entropy of what is loosely bound.", "°C": [200, 300, 400], "forward": {"rev-vdW-DF2_zero_point_change_to_the_top_eV": 0.01, "rev-vdW-DF2_prefactor_over_the_top_at_300_°C_per_s": "4.1e+13", "log10_rate_constant_per_s": {"rev-vdW-DF2": [6.4, 7.7, 8.7], "r²SCAN+rVV10": [5.3, 6.8, 7.9], "optB88-vdW": [7.5, 8.6, 9.4], "RPBE": [7.4, 8.5, 9.3], "range": [2.2, 1.8, 1.5], "range_without_RPBE": [2.2, 1.8, 1.5]}}, "backward": {"rev-vdW-DF2_zero_point_change_to_the_top_eV": 0.0, "rev-vdW-DF2_prefactor_over_the_top_at_300_°C_per_s": "1.8e+13", "log10_rate_constant_per_s": {"rev-vdW-DF2": [1.0, 3.2, 4.7], "r²SCAN+rVV10": [-0.5, 1.9, 3.6], "optB88-vdW": [1.7, 3.8, 5.2], "RPBE": [0.2, 2.5, 4.2], "range": [2.2, 1.9, 1.6], "range_without_RPBE": [2.2, 1.9, 1.6]}}}, "in_rev-vdW-DF2": {"apart": {"RuO(chd)*": "Ru to 5 Ru; C to 1 Ru (×2); C to 3 Ru; H to 1 Ru; O to 2 Ru", "Ru(chd)*": "Ru to 5 Ru; C to 1 Ru; C to 2 Ru", "O*": "O to 2 Ru"}, "along_the_path": {"before": {"eV_against_the_top_on_the_structures_mesh": -0.1, "parting_Ru1–O16_Å": 2.04, "bonded": "Ru to 5 Ru; C to 1 Ru; C to 2 Ru; O to 2 Ru"}, "top": {"eV_against_the_top_on_the_structures_mesh": 0.0, "parting_Ru1–O16_Å": 2.38, "bonded": "Ru to 5 Ru; C to 1 Ru; C to 2 Ru; O to 2 Ru"}, "after": {"eV_against_the_top_on_the_structures_mesh": -0.21, "parting_Ru1–O16_Å": 3.08, "bonded": "Ru to 5 Ru; C to 1 Ru; C to 2 Ru; O to 3 Ru"}}, "at_the_top": {"bonds_to_the_slab_Å": {"Ru1–Ru(s)": [2.54, 2.55, 2.65, 2.69, 2.71], "C4–Ru(s)": [2.15], "C6–Ru(s)": [2.29, 2.35], "O16–Ru(s)": [2.01, 2.04]}, "own_bonds_Å": {"Ru1–C2": 2.34, "C2–C4": 1.46, "C4–C6": 1.45, "C6–C8": 1.53, "C8–C11": 1.53, "Ru1–C14": 2.17, "C2–C14": 1.42, "C11–C14": 1.52, "Ru1–O16": 2.38}, "bader_charge_e": -0.94, "bader_charges_e": {"Ru1": 0.28, "C2": -0.1, "C4": -0.12, "C6": -0.22, "C8": 0.03, "C11": 0.04, "C14": -0.13, "O16": -0.9}, "work_function_eV": {"clean": 4.87, "with_it": 4.31}, "d_band_centre_of_the_bonded_atoms_when_clean_eV": -1.45, "largest_move_of_a_slab_atom_Å": 0.16, "wavenumbers_cm-1": "173i 56 80 99 108 144 159 178 206 301 306 314 394 488 505 517 552 708 745 758 799 857 861 874 917 967 987 1056 1091 1130 1161 1207 1254 1285 1317 1346 1367 1394 1414 1437 2806 2807 2857 2896 2940 3012 3045 3059", "structure_Å": "Ru1 0.00 0.00 0.79; C2 1.20 0.81 2.63; H3 1.55 -0.10 3.12; C4 2.21 1.77 2.21; H5 3.25 1.57 2.46; C6 1.80 3.13 1.92; H7 2.63 3.86 2.08; C8 0.46 3.60 2.49; H9 0.11 4.53 1.99; H10 0.67 3.91 3.53; C11 -0.66 2.56 2.47; H12 -1.23 2.66 1.52; H13 -1.39 2.80 3.26; C14 -0.18 1.13 2.64; H15 -0.84 0.47 3.21; O16 -2.09 -1.13 0.96; Ru(s) 0.75 0.20 -1.64; Ru(s) -1.31 -1.41 -0.87; Ru(s) -1.61 1.36 -0.91; Ru(s) 2.34 -0.99 0.02; Ru(s) 1.97 1.69 0.08; Ru(s) 1.81 4.44 0.04; Ru(s) -3.58 -0.24 -0.12"}}, "run_times": ["a search for a fragment's poses with the learned potential PET-MAD (96 atoms): 749 s on 16 vCPUs (AMD EPYC).", "a search for a step's saddles with the learned potential PET-MAD (96 atoms): 765 s on 16 vCPUs (Intel Xeon).", "rev-vdW-DF2 search for a saddle and its ends in our DFT code, with the learned potential PET-MAD choosing the steps (96 atoms): 1,806 s on 16 vCPUs (Intel Xeon).", "rev-vdW-DF2 relaxation of a slab in our DFT code (80 atoms): 45 s on 16 vCPUs (AMD EPYC).", "rev-vdW-DF2 single point on a slab in our DFT code, with a search for lower electronic states, 3 runs (80 to 96 atoms): 31 to 885 s each on 16 vCPUs (AMD EPYC, Intel Xeon).", "r²SCAN+rVV10 single point on a slab in our DFT code, with a search for lower electronic states, 2 runs (80 to 96 atoms): 170 to 762 s each on 16 vCPUs (AMD EPYC, Intel Xeon).", "optB88-vdW single point on a slab in our DFT code, with a search for lower electronic states, 2 runs (80 to 96 atoms): 45 to 305 s each on 16 vCPUs (AMD EPYC, Intel Xeon).", "RPBE single point on a slab in our DFT code, with a search for lower electronic states, 2 runs (80 to 96 atoms): 39 to 157 s each on 16 vCPUs (AMD EPYC, Intel Xeon).", "searches for saddles and their ends with a learned potential, and not DFT (96 atoms): 31 s on one shared H100.", "rev-vdW-DF2 force constants of an adsorbate by finite differences in our DFT code, 3 runs (96 atoms): 828 to 1,267 s each on 16 vCPUs (AMD EPYC, Intel Xeon)."]}